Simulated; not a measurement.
{"material": "MoPt₂Si₃ on InGaAs₂(001)", "family": "metallic compounds on III–V and II–VI semiconductors", "design": {"semiconductor": "InGaAs2", "face": "(001)", "contact": "MoPt2Si3"}, "name": "MoPt₂Si₃ on InGaAs₂(001)", "semiconductor": "InGaAs2", "semiconductor_face": "(001)", "contact": "MoPt2Si3", "contact_structure": "relaxed from COD 1563776", "contact_space_group": "Pmc2_1", "spin": "none, so any magnetic order is left out", "terminating_element": null, "segregated_element": null, "method": "Periodic cells of alternating semiconductor and contact, each with two interfaces and its own orientation of the contact, which takes the strain. The learned potential PET-MAD chose each cell's endings and arrangement. Our DFT code then relaxed all but the semiconductor's middle in r²SCAN (PAW, 480 eV). A barrier joins r²SCAN's Fermi level to the bulk's HSE06 band edges through the electrostatic potential in that middle, with spin–orbit coupling in the valence edge. It and the interface energy are means of the cell's two interfaces. The interface energy is against the bulk semiconductor and the strained contact, whose strain energy is the learned potential's, at the chemical potentials given, which are in the middle of any range that is left free, and against the pure element for any added atoms. That with no reservoir has each cell at the potentials that favour it least, of those that the two crystals allow with the difference between the two mixed elements held as given. A relaxation has settled once its forces are under 0.12 eV/Å and the next step promises under 0.03 eV, or once they are under 0.35 eV/Å and two steps have gained under 0.03 eV.", "check_against_measurements": {"summary": "This method failed its comparison with measurements on such contacts. Against 47 published barriers of cleanly laid contacts on III–V crystals, nearly all pure metals and two on an antimony-covered face, it was 0.30 eV off (root mean square), and 0.19 eV too low on average. The difference between two contacts on one crystal was 0.22 eV off, which is worse than the 0.17 eV of predicting none, though the difference between two semiconductors under one metal did beat that. These compounds, the ordered alloys and interface energies are unchecked. So these values are this method's, and aren't known to be a real contact's.", "properties": {}}, "notes": ["arsenic's chemical potential is against its layers as r²SCAN relaxed them, which lie much further apart than in grey arsenic", "every interface is clean and at 0 K; the search lets the outer 3 to 4 Å of each crystal mix, which for a reactive metal can take up most or all of the contact, as that may be only 11 Å thick", "the search is short and can miss the lowest arrangement, and the barriers have no image lowering or band bending", "the k-mesh is shifted to leave out the zone's centre, so states at a band's very edge aren't sampled; a negative barrier means that the Fermi level lies in the band, and its size is rough", "VASP supplied the band edges' small steps from the k-mesh to the true extrema, and the spin–orbit shift", "the two mixed elements' chemical potentials differ as the energies of formation of InAs and GaAs do, or as nearly as the contact allows", "InGaAs₂ is an ordered crystal, which stands for the alloy with equal parts"], "caution": "Some of these results are doubtful; see the notes after them.", "electron_barrier_eV": 0.02, "hole_barrier_eV": 0.5, "hse06_band_gap_eV": 0.52, "interface_energy_J_per_m2": 0.76, "interface_energy_with_no_reservoir_J_per_m2": 2.28, "values_are": "means over the cells", "cells_without_a_result": 0, "barrier_standard_error_eV": 0.1, "barrier_standard_error_is": "from the 0.14 eV by which such a contact's cells usually scatter", "chemical_potentials_against_the_elements_eV": {"In": -0.36, "Ga": -0.49, "As": -0.36, "Mo": -1.29, "Pt": -0.65, "Si": -0.43}, "cells": [{"contact_face": "(010)", "contact_strains_percent": [6.6, 1.3], "area_angstrom2": 103.5, "formula": "As54Ga24In30Mo10Pt42Si50", "electron_barrier_eV": -0.06, "hole_barrier_eV": 0.58, "interface_energy_J_per_m2": 0.69, "rough_electron_barriers_at_the_semiconductors_upper_and_lower_faces_from_the_field_in_its_middle_eV": [0.07, -0.19], "k_mesh": [4, 2, 1], "largest_force_eV_per_angstrom": 0.079, "relaxation_settled": true, "thickest_mixed_layer_angstrom": 0.2, "contact_atoms": 102, "contact_atoms_over_3.6_angstrom_from_the_semiconductors": 72, "structure_from_the_learned_potential": {"lattice_angstrom": [[4.154, 8.308, 0.0], [-8.308, 8.308, 0.0], [-4.107, 3.823, 42.596]], "species": ["Pt", "Pt", "Pt", "Pt", "Pt", "Pt", "Pt", "Pt", "Pt", "Pt", "Si", "Si", "Si", "Si", "Si", "Si", "Si", "Si", "Si", "Si", "Pt", "Pt", "Pt", "Pt", "Pt", "As", "Pt", "As", "As", "As", "As", "In", "In", "In", "In", "In", "In", "As", "As", "As", "As", "As", "As", "Ga", "Ga", "Ga", "Ga", "Ga", "Ga", "As", "As", "As", "As", "As", "As", "In", "In", "In", "In", "In", "In", "As", "As", "As", "As", "As", "As", "Ga", "Ga", "Ga", "Ga", "Ga", "Ga", "As", "As", "As", "As", "As", "As", "In", "In", "In", "In", "In", "In", "As", "As", "As", "As", "As", "As", "Ga", "Ga", "Ga", "Ga", "Ga", "Ga", "As", "As", "As", "As", "As", "As", "In", "In", "In", "In", "In", "In", "As", "As", "As", "As", "As", "As", "Ga", "Ga", "Ga", "Ga", "Ga", "Ga", "As", "As", "As", "As", "As", "As", "In", "In", "In", "In", "In", "In", "As", "Pt", "Pt", "Pt", "Pt", "Pt", "Pt", "Si", "Si", "Si", "Si", "Si", "Si", "Si", "Si", "Si", "Si", "Pt", "Pt", "Pt", "Pt", "Pt", "Pt", "Pt", "Pt", "Pt", "Pt", "Si", "Si", "Si", "Si", "Si", "Si", "Si", "Si", "Si", "Si", "Pt", "Pt", "Pt", "Pt", "Pt", "Mo", "Mo", "Mo", "Mo", "Mo", "Si", "Si", "Si", "Si", "Si", "Si", "Si", "Si", "Si", "Si", "Mo", "Mo", "Mo", "Mo", "Mo", "Pt", "Pt", "Pt", "Pt", "Pt", "Si", "Si", "Si", "Si", "Si", "Si", "Si", "Si", "Si", "Si"], "cartesian_positions_angstrom": [[-0.73, 11.708, -16.063], [-1.6, 5.03, -16.062], [1.741, 6.723, -16.054], [-4.207, 9.925, -15.94], [-7.426, 8.378, -15.866], [-5.188, 12.582, -15.589], [-0.369, 2.564, -15.555], [-1.936, 14.23, -15.503], [-2.738, 7.519, -15.464], [0.428, 9.169, -15.491], [-2.851, 11.676, -14.903], [-0.414, 6.844, -14.879], [2.822, 8.571, -14.89], [-3.674, 5.134, -14.789], [-6.152, 9.986, -14.511], [2.35, 5.902, -13.831], [-1.17, 4.016, -13.784], [-0.262, 10.651, -13.752], [-7.301, 7.347, -13.679], [-3.405, 8.961, -13.666], [1.23, 3.594, -13.516], [-3.619, 13.379, -13.308], [-4.107, 6.733, -13.017], [2.038, 10.024, -13.158], [-2.367, 10.829, -12.72], [0.111, 5.876, -12.741], [-3.218, 4.16, -12.587], [3.081, 7.878, -12.428], [-5.691, 8.566, -12.423], [-1.512, 13.159, -11.908], [-5.307, 12.225, -11.792], [-2.239, 2.42, -10.571], [-2.386, 6.065, -10.78], [2.082, 5.933, -10.283], [-2.059, 10.292, -10.193], [-6.133, 10.237, -10.215], [-2.02, 14.304, -9.647], [-0.108, 2.117, -8.9], [-0.182, 6.255, -8.934], [0.07, 10.37, -8.69], [-4.113, 10.333, -8.541], [-4.281, 14.593, -8.532], [-3.912, 6.29, -8.53], [0.051, 12.434, -7.256], [-4.115, 8.322, -7.14], [-4.191, 12.452, -7.196], [-0.046, 0.131, -7.305], [-0.029, 4.21, -7.453], [0.022, 8.253, -7.385], [-2.06, 12.462, -5.924], [-6.267, 8.32, -5.926], [1.997, 4.154, -5.952], [2.055, 8.311, -5.943], [-2.021, 4.141, -5.94], [-1.998, 8.308, -5.903], [-2.077, 10.385, -4.323], [-2.077, 14.54, -4.323], [-6.231, 10.385, -4.323], [2.077, 6.231, -4.323], [2.077, 10.385, -4.323], [-2.077, 6.231, -4.323], [0.0, 10.385, -2.726], [-4.154, 6.231, -2.726], [-4.154, 10.385, -2.726], [-4.154, 14.54, -2.726], [0.0, 2.077, -2.726], [0.0, 6.231, -2.726], [0.0, 12.462, -1.363], [-4.154, 8.308, -1.363], [-4.154, 12.462, -1.363], [0.0, 0.0, -1.363], [0.0, 4.154, -1.363], [0.0, 8.308, -1.363], [-2.077, 12.462, 0.0], [-6.231, 8.308, 0.0], [2.077, 4.154, 0.0], [2.077, 8.308, 0.0], [-2.077, 4.154, 0.0], [-2.077, 8.308, 0.0], [-2.077, 10.385, 1.597], [-2.077, 14.54, 1.597], [-6.231, 10.385, 1.597], [2.077, 6.231, 1.597], [2.077, 10.385, 1.597], [-2.077, 6.231, 1.597], [0.0, 10.385, 3.195], [-4.154, 6.231, 3.195], [-4.154, 10.385, 3.195], [-4.154, 14.54, 3.195], [0.0, 2.077, 3.195], [0.0, 6.231, 3.195], [0.0, 12.462, 4.557], [-4.154, 8.308, 4.557], [-4.154, 12.462, 4.557], [0.0, 0.0, 4.557], [0.0, 4.154, 4.557], [0.0, 8.308, 4.557], [-2.085, 12.456, 5.928], [-6.239, 8.326, 5.919], [2.074, 4.146, 5.926], [2.079, 8.321, 5.939], [-2.066, 4.124, 5.922], [-2.068, 8.292, 5.928], [-2.142, 14.558, 7.494], [-2.03, 6.196, 7.507], [2.075, 6.228, 7.504], [-2.064, 10.37, 7.518], [-6.232, 10.387, 7.539], [-2.084, 2.082, 7.566], [-4.169, 6.179, 8.998], [-4.141, 10.433, 9.117], [-4.2, 14.59, 9.149], [-0.012, 10.33, 9.162], [0.04, 6.163, 9.154], [0.01, 2.074, 9.186], [-4.18, 8.253, 10.296], [-0.097, 12.472, 10.433], [-4.13, 12.529, 10.517], [0.065, 8.212, 10.522], [4.067, 8.34, 10.583], [0.099, 4.116, 10.591], [-6.184, 8.07, 11.735], [-2.134, 4.296, 11.707], [-2.12, 8.291, 11.724], [-2.092, 12.512, 11.924], [-6.101, 12.567, 12.039], [1.964, 8.492, 12.103], [-5.526, 10.162, 13.024], [-2.124, 10.274, 13.377], [-2.233, 6.324, 13.391], [1.451, 11.118, 13.708], [-5.956, 6.237, 13.736], [2.868, 6.68, 13.86], [-0.016, 2.109, 14.622], [0.788, 8.683, 14.66], [-5.222, 12.463, 14.688], [-4.048, 9.918, 15.289], [-7.493, 8.009, 15.297], [-0.741, 11.344, 15.377], [-1.686, 5.03, 15.604], [-4.079, 5.282, 15.585], [-0.437, 7.042, 15.793], [-3.064, 12.179, 15.819], [-6.307, 10.633, 15.91], [2.76, 8.779, 15.919], [-2.467, 14.65, 16.676], [-3.281, 8.2, 16.688], [0.131, 9.643, 16.787], [-5.774, 13.27, 16.821], [-0.722, 3.156, 16.815], [0.243, 5.593, 17.588], [-5.692, 8.935, 17.542], [-2.418, 10.552, 17.6], [3.482, 7.23, 17.65], [-3.252, 3.906, 17.635], [-4.498, 6.42, 17.787], [-1.232, 8.009, 17.962], [1.352, 3.082, 18.119], [2.211, 9.735, 18.085], [-3.647, 13.053, 18.106], [1.459, 7.129, 18.985], [-1.095, 12.09, 18.972], [-7.685, 8.843, 18.977], [-1.897, 5.474, 18.943], [-4.406, 10.466, 18.973], [0.588, 4.639, 19.895], [-1.906, 9.585, 19.839], [-4.389, 14.589, 19.902], [-2.749, 2.978, 19.863], [-5.215, 7.917, 19.793], [0.536, 8.862, 20.354], [-1.912, 13.869, 20.359], [-0.296, 2.237, 20.409], [-2.798, 7.199, 20.34], [-5.267, 12.199, 20.397], [1.795, 6.387, 21.426], [-0.712, 11.346, 21.404], [-7.323, 8.035, 21.392], [-1.539, 4.725, 21.411], [-4.024, 9.678, 21.387], [-0.7, 7.197, 21.673], [-3.177, 12.166, 21.68], [2.636, 8.85, 21.69], [-4.012, 5.521, 21.679], [-6.5, 10.504, 21.692], [0.534, 4.7, 22.982], [-1.924, 9.667, 22.96], [-4.442, 14.666, 22.971], [-2.765, 3.016, 22.945], [-5.248, 8.01, 22.955], [-5.28, 12.187, 23.255], [0.57, 8.859, 23.246], [-1.956, 13.841, 23.235], [-0.277, 2.233, 23.264], [-2.774, 7.191, 23.235], [1.752, 6.348, 24.305], [-0.676, 11.374, 24.271], [-7.349, 8.038, 24.238], [-1.588, 4.695, 24.281], [-4.003, 9.691, 24.26], [-0.663, 7.067, 24.798], [-3.155, 12.098, 24.759], [2.69, 8.795, 24.8], [-3.982, 5.445, 24.798], [-6.464, 10.44, 24.782], [-5.667, 12.928, 25.698], [0.233, 9.644, 25.652], [-2.358, 14.609, 25.675], [-0.65, 2.998, 25.727], [-3.111, 7.967, 25.691]]}, "structure_relaxed_in_r2scan": {"lattice_angstrom": [[4.154, 8.308, 0.0], [-8.308, 8.308, 0.0], [-4.091, 3.824, 42.576]], "species": ["Pt", "Pt", "Pt", "Pt", "Pt", "Pt", "Pt", "Pt", "Pt", "Pt", "Si", "Si", "Si", "Si", "Si", "Si", "Si", "Si", "Si", "Si", "Pt", "Pt", "Pt", "Pt", "Pt", "As", "Pt", "As", "As", "As", "As", "In", "In", "In", "In", "In", "In", "As", "As", "As", "As", "As", "As", "Ga", "Ga", "Ga", "Ga", "Ga", "Ga", "As", "As", "As", "As", "As", "As", "In", "In", "In", "In", "In", "In", "As", "As", "As", "As", "As", "As", "Ga", "Ga", "Ga", "Ga", "Ga", "Ga", "As", "As", "As", "As", "As", "As", "In", "In", "In", "In", "In", "In", "As", "As", "As", "As", "As", "As", "Ga", "Ga", "Ga", "Ga", "Ga", "Ga", "As", "As", "As", "As", "As", "As", "In", "In", "In", "In", "In", "In", "As", "As", "As", "As", "As", "As", "Ga", "Ga", "Ga", "Ga", "Ga", "Ga", "As", "As", "As", "As", "As", "As", "In", "In", "In", "In", "In", "In", "As", "Pt", "Pt", "Pt", "Pt", "Pt", "Pt", "Si", "Si", "Si", "Si", "Si", "Si", "Si", "Si", "Si", "Si", "Pt", "Pt", "Pt", "Pt", "Pt", "Pt", "Pt", "Pt", "Pt", "Pt", "Si", "Si", "Si", "Si", "Si", "Si", "Si", "Si", "Si", "Si", "Pt", "Pt", "Pt", "Pt", "Pt", "Mo", "Mo", "Mo", "Mo", "Mo", "Si", "Si", "Si", "Si", "Si", "Si", "Si", "Si", "Si", "Si", "Mo", "Mo", "Mo", "Mo", "Mo", "Pt", "Pt", "Pt", "Pt", "Pt", "Si", "Si", "Si", "Si", "Si", "Si", "Si", "Si", "Si", "Si"], "cartesian_positions_angstrom": [[-0.784, 11.737, -16.067], [-1.622, 5.039, -16.092], [1.718, 6.729, -16.075], [-4.241, 9.96, -15.923], [-7.434, 8.371, -15.876], [-5.234, 12.592, -15.595], [-0.353, 2.568, -15.552], [-1.973, 14.238, -15.497], [-2.747, 7.558, -15.493], [0.43, 9.205, -15.513], [-2.868, 11.646, -14.883], [-0.436, 6.858, -14.899], [2.83, 8.535, -14.877], [-3.667, 5.086, -14.779], [-6.205, 10.012, -14.528], [2.319, 5.882, -13.838], [-1.179, 4.025, -13.81], [-0.244, 10.681, -13.757], [-7.284, 7.313, -13.665], [-3.388, 8.939, -13.659], [1.222, 3.577, -13.437], [-3.646, 13.336, -13.321], [-4.123, 6.72, -13.059], [2.076, 10.016, -13.161], [-2.356, 10.785, -12.713], [0.082, 5.907, -12.743], [-3.229, 4.157, -12.571], [3.076, 7.825, -12.434], [-5.684, 8.581, -12.412], [-1.527, 13.115, -11.909], [-5.313, 12.24, -11.729], [-2.202, 2.492, -10.565], [-2.35, 5.928, -10.708], [2.07, 5.972, -10.288], [-2.059, 10.316, -10.16], [-6.108, 10.204, -10.207], [-2.0, 14.406, -9.726], [-0.08, 2.116, -8.879], [-0.156, 6.272, -8.887], [0.093, 10.374, -8.674], [-4.113, 10.327, -8.505], [-4.26, 14.588, -8.548], [-3.92, 6.294, -8.517], [0.046, 12.436, -7.268], [-4.111, 8.32, -7.122], [-4.18, 12.455, -7.204], [-0.035, 0.117, -7.312], [-0.01, 4.206, -7.449], [0.027, 8.268, -7.371], [-2.058, 12.46, -5.922], [-6.267, 8.318, -5.916], [2.009, 4.161, -5.946], [2.066, 8.313, -5.938], [-2.02, 4.145, -5.943], [-1.994, 8.308, -5.889], [-2.077, 10.385, -4.323], [-2.077, 14.54, -4.323], [-6.231, 10.385, -4.323], [2.077, 6.231, -4.323], [2.077, 10.385, -4.323], [-2.077, 6.231, -4.323], [0.0, 10.385, -2.726], [-4.154, 6.231, -2.726], [-4.154, 10.385, -2.726], [-4.154, 14.54, -2.726], [0.0, 2.077, -2.726], [0.0, 6.231, -2.726], [0.0, 12.462, -1.363], [-4.154, 8.308, -1.363], [-4.154, 12.462, -1.363], [0.0, 0.0, -1.363], [0.0, 4.154, -1.363], [0.0, 8.308, -1.363], [-2.077, 12.462, 0.0], [-6.231, 8.308, 0.0], [2.077, 4.154, 0.0], [2.077, 8.308, 0.0], [-2.077, 4.154, 0.0], [-2.077, 8.308, 0.0], [-2.077, 10.385, 1.597], [-2.077, 14.54, 1.597], [-6.231, 10.385, 1.597], [2.077, 6.231, 1.597], [2.077, 10.385, 1.597], [-2.077, 6.231, 1.597], [0.0, 10.385, 3.195], [-4.154, 6.231, 3.195], [-4.154, 10.385, 3.195], [-4.154, 14.54, 3.195], [0.0, 2.077, 3.195], [0.0, 6.231, 3.195], [0.0, 12.462, 4.557], [-4.154, 8.308, 4.557], [-4.154, 12.462, 4.557], [0.0, 0.0, 4.557], [0.0, 4.154, 4.557], [0.0, 8.308, 4.557], [-2.082, 12.459, 5.916], [-6.235, 8.331, 5.91], [2.076, 4.149, 5.914], [2.078, 8.322, 5.928], [-2.069, 4.123, 5.91], [-2.069, 8.293, 5.92], [-2.134, 14.561, 7.492], [-2.026, 6.193, 7.502], [2.083, 6.229, 7.509], [-2.054, 10.373, 7.516], [-6.217, 10.394, 7.541], [-2.078, 2.081, 7.568], [-4.162, 6.179, 8.988], [-4.124, 10.447, 9.108], [-4.185, 14.598, 9.137], [-0.006, 10.329, 9.16], [0.038, 6.147, 9.133], [0.02, 2.07, 9.169], [-4.16, 8.262, 10.287], [-0.113, 12.474, 10.439], [-4.105, 12.549, 10.526], [0.079, 8.191, 10.51], [4.099, 8.343, 10.581], [0.111, 4.103, 10.582], [-6.154, 8.115, 11.72], [-2.124, 4.286, 11.686], [-2.098, 8.303, 11.693], [-2.083, 12.55, 11.949], [-6.099, 12.625, 12.003], [1.998, 8.474, 12.054], [-5.469, 10.238, 12.986], [-2.115, 10.269, 13.391], [-2.173, 6.34, 13.363], [1.429, 11.031, 13.629], [-5.922, 6.329, 13.758], [2.851, 6.683, 13.911], [-0.01, 2.155, 14.619], [0.761, 8.677, 14.721], [-5.231, 12.472, 14.739], [-4.045, 9.871, 15.286], [-7.509, 7.98, 15.38], [-0.713, 11.344, 15.391], [-1.687, 5.018, 15.577], [-4.075, 5.286, 15.587], [-0.46, 7.025, 15.787], [-3.043, 12.155, 15.817], [-6.288, 10.588, 15.901], [2.764, 8.802, 15.921], [-2.492, 14.601, 16.697], [-3.285, 8.15, 16.661], [0.105, 9.643, 16.821], [-5.768, 13.222, 16.881], [-0.714, 3.152, 16.817], [0.226, 5.605, 17.596], [-5.679, 8.932, 17.558], [-2.386, 10.563, 17.603], [3.416, 7.229, 17.671], [-3.242, 3.914, 17.639], [-4.519, 6.393, 17.82], [-1.238, 8.007, 17.988], [1.334, 3.076, 18.14], [2.186, 9.748, 18.092], [-3.661, 13.049, 18.153], [1.44, 7.123, 19.002], [-1.103, 12.112, 18.964], [-7.69, 8.848, 18.952], [-1.9, 5.466, 18.942], [-4.403, 10.466, 18.953], [0.589, 4.614, 19.91], [-1.915, 9.572, 19.848], [-4.4, 14.567, 19.926], [-2.746, 2.968, 19.879], [-5.224, 7.928, 19.8], [0.531, 8.859, 20.341], [-1.934, 13.871, 20.35], [-0.306, 2.223, 20.395], [-2.816, 7.192, 20.317], [-5.285, 12.177, 20.389], [1.766, 6.379, 21.426], [-0.718, 11.363, 21.394], [-7.342, 8.045, 21.383], [-1.546, 4.735, 21.409], [-4.024, 9.694, 21.388], [-0.724, 7.209, 21.66], [-3.188, 12.181, 21.676], [2.619, 8.854, 21.683], [-4.029, 5.535, 21.67], [-6.513, 10.509, 21.688], [0.516, 4.706, 22.987], [-1.937, 9.681, 22.954], [-4.454, 14.679, 22.962], [-2.782, 3.032, 22.936], [-5.259, 8.027, 22.942], [-5.29, 12.201, 23.249], [0.55, 8.875, 23.239], [-1.961, 13.861, 23.228], [-0.291, 2.24, 23.257], [-2.786, 7.198, 23.222], [1.75, 6.354, 24.308], [-0.68, 11.373, 24.272], [-7.35, 8.042, 24.233], [-1.59, 4.687, 24.299], [-4.012, 9.692, 24.259], [-0.678, 7.044, 24.764], [-3.153, 12.091, 24.726], [2.683, 8.772, 24.754], [-3.992, 5.432, 24.776], [-6.461, 10.427, 24.745], [-5.65, 12.937, 25.674], [0.232, 9.661, 25.652], [-2.334, 14.631, 25.666], [-0.64, 2.99, 25.723], [-3.11, 7.975, 25.67]]}}, {"contact_face": "(010)", "contact_strains_percent": [6.8, 1.1], "area_angstrom2": 103.5, "formula": "As54Ga24In32Mo10Pt41Si50", "electron_barrier_eV": 0.11, "hole_barrier_eV": 0.41, "interface_energy_J_per_m2": 0.83, "rough_electron_barriers_at_the_semiconductors_upper_and_lower_faces_from_the_field_in_its_middle_eV": [0.18, 0.03], "k_mesh": [4, 2, 1], "largest_force_eV_per_angstrom": 0.093, "relaxation_settled": true, "thickest_mixed_layer_angstrom": 0.0, "contact_atoms": 101, "contact_atoms_over_3.6_angstrom_from_the_semiconductors": 71, "structure_from_the_learned_potential": {"lattice_angstrom": [[4.154, 4.154, 0.0], [-12.462, 12.462, 0.0], [2.918, -1.0, 42.572]], "species": ["Pt", "Pt", "Pt", "Pt", "Pt", "Pt", "Pt", "Pt", "Pt", "Pt", "Si", "Si", "Si", "Si", "Si", "Si", "Si", "Si", "Si", "Si", "Pt", "Pt", "Pt", "Pt", "Pt", "As", "As", "As", "As", "As", "As", "In", "In", "In", "In", "In", "In", "As", "As", "As", "As", "As", "As", "In", "Ga", "Ga", "Ga", "Ga", "Ga", "Ga", "As", "As", "As", "As", "As", "As", "In", "In", "In", "In", "In", "In", "As", "As", "As", "As", "As", "As", "Ga", "Ga", "Ga", "Ga", "Ga", "Ga", "As", "As", "As", "As", "As", "As", "In", "In", "In", "In", "In", "In", "As", "As", "As", "As", "As", "As", "Ga", "Ga", "Ga", "Ga", "Ga", "Ga", "As", "As", "As", "As", "As", "As", "In", "In", "In", "In", "In", "In", "As", "As", "As", "As", "As", "As", "Ga", "Ga", "Ga", "Ga", "Ga", "Ga", "As", "As", "As", "As", "As", "As", "In", "In", "In", "In", "In", "In", "In", "Pt", "Pt", "Pt", "Pt", "Pt", "Pt", "Si", "Si", "Si", "Si", "Si", "Si", "Si", "Si", "Si", "Si", "Pt", "Pt", "Pt", "Pt", "Pt", "Pt", "Pt", "Pt", "Pt", "Pt", "Si", "Si", "Si", "Si", "Si", "Si", "Si", "Si", "Si", "Si", "Pt", "Pt", "Pt", "Pt", "Pt", "Mo", "Mo", "Mo", "Mo", "Mo", "Si", "Si", "Si", "Si", "Si", "Si", "Si", "Si", "Si", "Si", "Mo", "Mo", "Mo", "Mo", "Mo", "Pt", "Pt", "Pt", "Pt", "Pt", "Si", "Si", "Si", "Si", "Si", "Si", "Si", "Si", "Si", "Si"], "cartesian_positions_angstrom": [[-2.129, 2.09, -15.844], [-12.08, 12.027, -15.823], [-4.719, 4.655, -15.8], [-9.653, 9.499, -15.798], [-7.136, 6.908, -15.762], [-7.612, 11.668, -15.366], [-9.993, 14.199, -15.378], [-2.498, 6.603, -15.372], [-5.052, 9.137, -15.377], [-0.051, 4.218, -15.356], [-2.656, 8.95, -14.566], [0.059, 6.825, -14.555], [-7.477, 14.189, -14.523], [2.663, 4.382, -14.464], [-4.935, 11.727, -14.456], [-6.343, 7.915, -13.781], [-11.222, 12.943, -13.758], [-8.846, 10.391, -13.692], [-3.678, 5.334, -13.665], [-1.316, 3.014, -13.688], [-8.882, 12.887, -13.021], [-6.433, 10.307, -13.171], [1.289, 3.004, -13.106], [-1.338, 5.516, -13.062], [-3.263, 3.327, -12.381], [-10.714, 11.038, -12.341], [-0.493, 1.208, -12.336], [-8.147, 8.494, -12.305], [-2.108, 8.602, -12.135], [-5.07, 6.703, -12.235], [0.594, 4.869, -11.61], [-4.609, 9.617, -11.428], [-7.15, 11.862, -11.124], [-2.051, 5.265, -10.427], [2.509, 1.976, -10.879], [-2.187, 2.361, -9.879], [-6.191, 14.097, -9.747], [-8.017, 10.506, -8.777], [-4.35, 10.367, -8.79], [-3.807, 6.157, -8.55], [-8.477, 14.637, -8.642], [0.222, 2.095, -8.858], [-0.217, 6.177, -8.531], [-1.915, 10.277, -9.658], [-8.297, 8.392, -7.362], [-8.397, 12.487, -7.312], [-4.15, 4.082, -7.167], [-4.115, 8.344, -7.298], [-0.032, 0.138, -7.34], [0.064, 4.068, -7.303], [-6.244, 12.487, -5.981], [-10.432, 12.456, -5.931], [-2.094, 8.336, -5.886], [-6.223, 8.294, -5.969], [2.096, 4.167, -5.915], [-2.027, 4.113, -5.906], [-6.231, 10.385, -4.323], [-10.385, 10.385, -4.323], [-2.077, 6.231, -4.323], [-6.231, 6.231, -4.323], [2.077, 2.077, -4.323], [-2.077, 2.077, -4.323], [-4.154, 10.385, -2.726], [-8.308, 10.385, -2.726], [0.0, 6.231, -2.726], [-4.154, 6.231, -2.726], [-8.308, 14.54, -2.726], [0.0, 2.077, -2.726], [-8.308, 8.308, -1.363], [-8.308, 12.462, -1.363], [-4.154, 4.154, -1.363], [-4.154, 8.308, -1.363], [0.0, 0.0, -1.363], [0.0, 4.154, -1.363], [-6.231, 12.462, 0.0], [-10.385, 12.462, 0.0], [-2.077, 8.308, 0.0], [-6.231, 8.308, 0.0], [2.077, 4.154, 0.0], [-2.077, 4.154, 0.0], [-6.231, 10.385, 1.597], [-10.385, 10.385, 1.597], [-2.077, 6.231, 1.597], [-6.231, 6.231, 1.597], [2.077, 2.077, 1.597], [-2.077, 2.077, 1.597], [-4.154, 10.385, 3.195], [-8.308, 10.385, 3.195], [0.0, 6.231, 3.195], [-4.154, 6.231, 3.195], [-8.308, 14.54, 3.195], [0.0, 2.077, 3.195], [-8.308, 8.308, 4.557], [-8.308, 12.462, 4.557], [-4.154, 4.154, 4.557], [-4.154, 8.308, 4.557], [0.0, 0.0, 4.557], [0.0, 4.154, 4.557], [-6.226, 12.451, 5.916], [-10.386, 12.465, 5.902], [-2.078, 8.287, 5.936], [-6.224, 8.32, 5.926], [2.068, 4.141, 5.929], [-2.078, 4.159, 5.942], [-10.359, 10.391, 7.482], [-6.215, 6.232, 7.498], [2.046, 6.22, 7.522], [2.046, 2.055, 7.526], [-6.229, 10.393, 7.541], [-2.084, 6.225, 7.573], [-8.285, 14.489, 9.06], [-4.121, 10.437, 9.104], [-0.036, 1.99, 9.121], [-8.324, 10.428, 9.124], [-4.186, 6.213, 9.169], [0.002, 6.217, 9.182], [-4.185, 8.354, 10.435], [-0.049, 4.068, 10.46], [-8.304, 16.487, 10.465], [-8.339, 8.365, 10.485], [-8.272, 12.502, 10.511], [0.011, 8.293, 10.592], [-6.22, 8.622, 11.792], [2.04, 3.883, 11.813], [-10.387, 12.509, 11.839], [-2.196, 8.243, 11.926], [-2.026, 4.246, 11.947], [-6.2, 12.416, 11.966], [-6.278, 6.406, 13.079], [2.153, 6.07, 13.169], [-9.797, 10.43, 13.327], [1.704, 1.97, 13.717], [-5.96, 10.461, 13.867], [-0.593, 4.878, 14.293], [-2.963, 7.304, 14.361], [-8.278, 14.465, 14.868], [-0.496, 2.275, 15.368], [-8.113, 9.819, 15.421], [-5.576, 7.149, 15.482], [-10.362, 12.204, 15.5], [-3.064, 4.83, 15.568], [-3.841, 11.566, 15.67], [1.173, 6.591, 15.846], [3.784, 4.07, 15.875], [-1.318, 8.929, 15.892], [-6.267, 13.854, 16.049], [-6.675, 11.095, 16.831], [-9.084, 13.614, 16.915], [0.808, 3.558, 16.922], [-4.222, 8.55, 16.913], [-1.697, 6.13, 16.994], [-6.792, 8.501, 17.682], [0.78, 1.063, 17.711], [-1.723, 3.505, 17.728], [-9.22, 11.003, 17.776], [-4.312, 6.022, 17.793], [-4.674, 10.601, 18.002], [0.362, 5.615, 18.051], [2.836, 3.167, 18.11], [-2.214, 8.134, 18.157], [-7.14, 13.034, 18.2], [-11.044, 11.701, 19.148], [-1.054, 1.7, 19.13], [-3.558, 4.2, 19.134], [-6.122, 6.715, 19.14], [-8.561, 9.169, 19.142], [-8.394, 11.83, 19.986], [1.602, 1.899, 19.953], [-0.903, 4.376, 19.935], [-3.43, 6.873, 19.96], [-5.917, 9.355, 19.904], [-8.316, 14.429, 20.471], [1.643, 4.465, 20.464], [-0.828, 6.928, 20.455], [-3.381, 9.444, 20.467], [-5.802, 11.882, 20.479], [-10.402, 12.343, 21.541], [-0.421, 2.366, 21.531], [-2.919, 4.861, 21.529], [-5.437, 7.353, 21.542], [-7.9, 9.827, 21.544], [-6.342, 13.886, 21.799], [3.621, 3.935, 21.807], [1.135, 6.431, 21.817], [-1.383, 8.902, 21.789], [-3.848, 11.401, 21.84], [-8.409, 11.828, 23.074], [1.552, 1.855, 23.098], [-0.949, 4.346, 23.082], [-3.456, 6.828, 23.089], [-5.935, 9.309, 23.118], [-8.312, 14.433, 23.365], [1.657, 4.449, 23.364], [-0.861, 6.925, 23.363], [-3.354, 9.421, 23.373], [-5.832, 11.925, 23.367], [-10.354, 12.355, 24.434], [-0.428, 2.386, 24.432], [-2.934, 4.86, 24.416], [-5.408, 7.329, 24.464], [-7.905, 9.855, 24.434], [-6.305, 13.943, 24.937], [3.683, 3.984, 24.948], [1.15, 6.461, 24.952], [-1.347, 8.912, 24.943], [-3.837, 11.427, 24.963], [-8.952, 13.817, 25.788], [1.039, 3.762, 25.75], [-1.49, 6.244, 25.814], [-4.025, 8.792, 25.792], [-6.499, 11.312, 25.766]]}, "structure_relaxed_in_r2scan": {"lattice_angstrom": [[4.154, 4.154, 0.0], [-12.462, 12.462, 0.0], [2.89, -0.991, 42.627]], "species": ["Pt", "Pt", "Pt", "Pt", "Pt", "Pt", "Pt", "Pt", "Pt", "Pt", "Si", "Si", "Si", "Si", "Si", "Si", "Si", "Si", "Si", "Si", "Pt", "Pt", "Pt", "Pt", "Pt", "As", "As", "As", "As", "As", "As", "In", "In", "In", "In", "In", "In", "As", "As", "As", "As", "As", "As", "In", "Ga", "Ga", "Ga", "Ga", "Ga", "Ga", "As", "As", "As", "As", "As", "As", "In", "In", "In", "In", "In", "In", "As", "As", "As", "As", "As", "As", "Ga", "Ga", "Ga", "Ga", "Ga", "Ga", "As", "As", "As", "As", "As", "As", "In", "In", "In", "In", "In", "In", "As", "As", "As", "As", "As", "As", "Ga", "Ga", "Ga", "Ga", "Ga", "Ga", "As", "As", "As", "As", "As", "As", "In", "In", "In", "In", "In", "In", "As", "As", "As", "As", "As", "As", "Ga", "Ga", "Ga", "Ga", "Ga", "Ga", "As", "As", "As", "As", "As", "As", "In", "In", "In", "In", "In", "In", "In", "Pt", "Pt", "Pt", "Pt", "Pt", "Pt", "Si", "Si", "Si", "Si", "Si", "Si", "Si", "Si", "Si", "Si", "Pt", "Pt", "Pt", "Pt", "Pt", "Pt", "Pt", "Pt", "Pt", "Pt", "Si", "Si", "Si", "Si", "Si", "Si", "Si", "Si", "Si", "Si", "Pt", "Pt", "Pt", "Pt", "Pt", "Mo", "Mo", "Mo", "Mo", "Mo", "Si", "Si", "Si", "Si", "Si", "Si", "Si", "Si", "Si", "Si", "Mo", "Mo", "Mo", "Mo", "Mo", "Pt", "Pt", "Pt", "Pt", "Pt", "Si", "Si", "Si", "Si", "Si", "Si", "Si", "Si", "Si", "Si"], "cartesian_positions_angstrom": [[-2.131, 2.066, -15.813], [-12.09, 11.982, -15.786], [-4.717, 4.607, -15.764], [-9.653, 9.46, -15.782], [-7.13, 6.901, -15.747], [-7.587, 11.581, -15.511], [-10.004, 14.116, -15.472], [-2.51, 6.586, -15.474], [-5.035, 9.055, -15.491], [-0.024, 4.153, -15.503], [-2.679, 8.918, -14.607], [0.099, 6.837, -14.53], [-7.411, 14.199, -14.449], [2.704, 4.407, -14.432], [-4.878, 11.727, -14.456], [-6.282, 7.921, -13.765], [-11.139, 12.935, -13.736], [-8.78, 10.358, -13.723], [-3.643, 5.328, -13.704], [-1.226, 2.992, -13.72], [-8.776, 12.764, -13.141], [-6.367, 10.322, -13.267], [1.263, 3.09, -13.166], [-1.304, 5.478, -13.176], [-3.139, 3.336, -12.382], [-10.647, 11.004, -12.355], [-0.4, 1.178, -12.324], [-8.129, 8.475, -12.327], [-2.32, 8.72, -12.088], [-5.018, 6.651, -12.232], [0.627, 4.961, -11.633], [-4.695, 9.81, -11.321], [-7.132, 11.874, -11.134], [-1.977, 5.243, -10.448], [2.741, 2.012, -11.127], [-2.161, 2.377, -9.82], [-6.228, 14.098, -9.7], [-8.046, 10.489, -8.782], [-4.362, 10.371, -8.678], [-3.816, 6.171, -8.576], [-8.548, 14.652, -8.667], [0.244, 2.111, -8.829], [-0.217, 6.187, -8.523], [-1.959, 10.165, -9.599], [-8.326, 8.419, -7.333], [-8.417, 12.494, -7.333], [-4.155, 4.107, -7.173], [-4.149, 8.293, -7.263], [-0.059, 0.158, -7.35], [0.034, 4.064, -7.29], [-6.27, 12.488, -5.968], [-10.452, 12.456, -5.936], [-2.102, 8.331, -5.884], [-6.255, 8.297, -5.948], [2.08, 4.165, -5.908], [-2.048, 4.123, -5.889], [-6.231, 10.385, -4.323], [-10.385, 10.385, -4.323], [-2.077, 6.231, -4.323], [-6.231, 6.231, -4.323], [2.077, 2.077, -4.323], [-2.077, 2.077, -4.323], [-4.154, 10.385, -2.726], [-8.308, 10.385, -2.726], [0.0, 6.231, -2.726], [-4.154, 6.231, -2.726], [-8.308, 14.54, -2.726], [0.0, 2.077, -2.726], [-8.308, 8.308, -1.363], [-8.308, 12.462, -1.363], [-4.154, 4.154, -1.363], [-4.154, 8.308, -1.363], [0.0, 0.0, -1.363], [0.0, 4.154, -1.363], [-6.231, 12.462, 0.0], [-10.385, 12.462, 0.0], [-2.077, 8.308, 0.0], [-6.231, 8.308, 0.0], [2.077, 4.154, 0.0], [-2.077, 4.154, 0.0], [-6.231, 10.385, 1.597], [-10.385, 10.385, 1.597], [-2.077, 6.231, 1.597], [-6.231, 6.231, 1.597], [2.077, 2.077, 1.597], [-2.077, 2.077, 1.597], [-4.154, 10.385, 3.195], [-8.308, 10.385, 3.195], [0.0, 6.231, 3.195], [-4.154, 6.231, 3.195], [-8.308, 14.54, 3.195], [0.0, 2.077, 3.195], [-8.308, 8.308, 4.557], [-8.308, 12.462, 4.557], [-4.154, 4.154, 4.557], [-4.154, 8.308, 4.557], [0.0, 0.0, 4.557], [0.0, 4.154, 4.557], [-6.229, 12.465, 5.909], [-10.389, 12.484, 5.893], [-2.079, 8.297, 5.929], [-6.227, 8.331, 5.918], [2.066, 4.155, 5.926], [-2.076, 4.169, 5.935], [-10.377, 10.411, 7.472], [-6.221, 6.242, 7.497], [2.045, 6.236, 7.528], [2.052, 2.071, 7.525], [-6.235, 10.406, 7.536], [-2.077, 6.236, 7.573], [-8.291, 14.522, 9.063], [-4.13, 10.454, 9.091], [-0.03, 2.019, 9.115], [-8.342, 10.468, 9.098], [-4.183, 6.235, 9.155], [0.002, 6.255, 9.192], [-4.2, 8.373, 10.436], [-0.039, 4.1, 10.462], [-8.287, 16.53, 10.471], [-8.369, 8.399, 10.448], [-8.275, 12.528, 10.518], [-0.003, 8.339, 10.599], [-6.264, 8.66, 11.732], [2.051, 3.895, 11.807], [-10.382, 12.522, 11.852], [-2.208, 8.283, 11.938], [-2.024, 4.256, 11.94], [-6.206, 12.421, 11.927], [-6.281, 6.486, 13.089], [2.251, 6.082, 13.15], [-9.78, 10.418, 13.334], [1.761, 1.99, 13.746], [-5.908, 10.446, 13.828], [-0.631, 4.878, 14.334], [-2.991, 7.355, 14.347], [-8.229, 14.406, 14.951], [-0.453, 2.233, 15.407], [-8.09, 9.904, 15.441], [-5.47, 7.058, 15.523], [-10.364, 12.164, 15.534], [-3.098, 4.839, 15.622], [-3.725, 11.659, 15.558], [1.239, 6.599, 15.796], [3.779, 4.02, 15.906], [-1.348, 8.858, 15.926], [-6.202, 13.688, 16.043], [-6.599, 11.259, 16.663], [-9.092, 13.558, 16.99], [0.857, 3.546, 16.874], [-4.21, 8.568, 16.879], [-1.727, 6.125, 17.016], [-6.762, 8.48, 17.712], [0.815, 1.027, 17.74], [-1.714, 3.498, 17.769], [-9.245, 10.992, 17.784], [-4.28, 6.012, 17.865], [-4.702, 10.611, 17.918], [0.362, 5.599, 17.952], [2.828, 3.148, 18.102], [-2.232, 8.129, 18.141], [-7.145, 13.016, 18.243], [-11.032, 11.671, 19.159], [-1.021, 1.69, 19.134], [-3.544, 4.192, 19.155], [-6.111, 6.72, 19.148], [-8.562, 9.165, 19.116], [-8.417, 11.797, 19.979], [1.593, 1.874, 19.982], [-0.907, 4.347, 19.972], [-3.427, 6.853, 20.0], [-5.927, 9.347, 19.903], [-8.325, 14.422, 20.46], [1.633, 4.466, 20.4], [-0.834, 6.904, 20.401], [-3.379, 9.438, 20.416], [-5.793, 11.88, 20.454], [-10.411, 12.318, 21.571], [-0.436, 2.338, 21.567], [-2.927, 4.819, 21.565], [-5.455, 7.333, 21.565], [-7.906, 9.808, 21.556], [-6.352, 13.863, 21.79], [3.604, 3.915, 21.782], [1.123, 6.397, 21.792], [-1.388, 8.875, 21.765], [-3.861, 11.378, 21.807], [-8.423, 11.799, 23.097], [1.539, 1.839, 23.113], [-0.962, 4.311, 23.119], [-3.467, 6.795, 23.108], [-5.945, 9.293, 23.115], [-8.326, 14.403, 23.351], [1.639, 4.419, 23.317], [-0.868, 6.891, 23.326], [-3.371, 9.388, 23.329], [-5.838, 11.892, 23.343], [-10.356, 12.35, 24.493], [-0.411, 2.366, 24.496], [-2.936, 4.84, 24.474], [-5.412, 7.338, 24.505], [-7.895, 9.843, 24.489], [-6.3, 13.928, 24.924], [3.668, 3.974, 24.912], [1.157, 6.439, 24.922], [-1.341, 8.902, 24.908], [-3.836, 11.407, 24.926], [-8.918, 13.81, 25.759], [1.07, 3.794, 25.722], [-1.464, 6.242, 25.761], [-3.968, 8.797, 25.735], [-6.464, 11.319, 25.736]]}}], "notes_on_the_results": {"notes": ["at electron barriers under 0.17 eV the Fermi level is inside r²SCAN's own conduction band, whose electrons may hold the barrier up", "the search could add or remove atoms at the chemical potentials given, as if from a reservoir, and the interface energy includes what that gained; had the two crystals been their only source, with pure elements left over or the alloy's proportions shifted, the same cells would give 2.28 J/m², or less if those elements reacted in turn", "along (001) this ordered alloy is a stack of pure planes, and the search tried only three of each face's four endings, so which parent compound's layer meets the contact, and a surplus of up to a plane, may come from that limit or from only a slight preference", "the calculated gap is 0.2 to 0.4 eV narrower than the measured one"]}, "run_times": ["structure search with the learned potential PET-MAD, 2 runs (210 to 211 atoms): 998 to 1,028 s each on 16 vCPUs (Intel Xeon).", "r²SCAN relaxation in our DFT code, 2 runs (210 to 211 atoms): 323 to 357 s each on 60 vCPUs (AMD EPYC).", "r²SCAN single point in our DFT code (210 atoms): 795 s on 60 vCPUs (AMD EPYC).", "r²SCAN single point in our DFT code (211 atoms): 173 s on 60 vCPUs (AMD EPYC)."]}